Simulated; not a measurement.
{"series": "The residual resistivity of amorphous Ti–Al–O with Ti:Al about 4:1", "what_changes": "the share of O", "about": "These values are gathered from the members' own records, and the series may have further members that aren't given here. A pair of members is compared in the methods that have both. The methods disagree on it if two put it in opposite orders, each by more than any stated margin, and it's otherwise too close to tell if one is within that margin. Signs are counted likewise. A percentage is null where the mean size is within the margin. Agreement between methods doesn't show that they're right.", "quantities": [{"quantity": "the residual resistivity, in µΩ·cm", "methods_and_checks": ["The Kubo–Greenwood formula on plane-wave DFT in VASP, with our own extrapolation from an added scattering rate η to none, in three glasses of about 140 atoms that a learned potential quenched, with their atoms at rest after relaxations by a learned potential and then PBEsol. The cells' scatter leaves a value unsure by several per cent or more, in all the methods alike, so close members' order is unsure. We haven't tested the size of the glass's cell, or the speed of its quench. This method missed its lab check on glasses. r²SCAN (or PBEsol, for one with moments) was off by a factor of 1.5 on average, where our limit for passing is 1.35, against the measured resistivities of 14 amorphous alloys of transition metals with Si, Al or N. It was too low for 12 of them, and sevenfold too low for the richest in Si. It also put two of Ti with Si in the wrong order, among three pairs that differ only in composition. All were of two elements, only one had N, and none had Cu, Ru, Rh, Ir, B, C, O or two transition metals."], "members": [{"member": "10.0 at.% O", "note": "A glass began to crystallise in its first quench, and was cooled again faster.", "r²SCAN": 210.0, "PBEsol": 190.0, "LDA": 185.0}, {"member": "25.0 at.% O", "r²SCAN": 240.0, "PBEsol": 223.0, "LDA": 220.0}, {"member": "40.0 at.% O", "note": "Above about 300 µΩ·cm, localisation and the functionals' too small gaps matter, so the true value may be far higher.", "r²SCAN": 326.0, "PBEsol": 297.0, "LDA": 293.0}], "agreement": {"margin": 10.0, "all methods": {"on_each_member's_sign": {"agree": 3, "disagree": 0}, "on_each_pair's_order": {"agree": 3, "disagree": 0}}, "PBEsol against r²SCAN": {"on_each_member's_sign": {"agree": 3, "disagree": 0}, "on_each_pair's_order": {"agree": 3, "disagree": 0}, "mean_difference": -22.0, "mean_absolute_difference_as_percent_of_the_mean_size": 8.5, "mean_absolute_difference_in_changes_between_members_as_percent_of_their_mean_size": 10.3}, "LDA against r²SCAN": {"on_each_member's_sign": {"agree": 3, "disagree": 0}, "on_each_pair's_order": {"agree": 3, "disagree": 0}, "mean_difference": -26.0, "mean_absolute_difference_as_percent_of_the_mean_size": 10.1, "mean_absolute_difference_in_changes_between_members_as_percent_of_their_mean_size": 11.2}}}]}